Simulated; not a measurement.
{"formula": "Sr2CrO4Cl", "space_group": "Pbcm", "property": "band gap and magnetic moments under pressure", "method": {"name": "r²SCAN+U (U = 1 eV on Cr), from cells of slightly less and more volume with the shape and atoms relaxed, at 0 K", "program": "dft", "known_error": "In our tests of r²SCAN on nine mostly stiff crystals without moments, the gap's dE/d ln V was on average 1.0 eV from the measured one and its dE/dP 7 meV per GPa, though a soft crystal's error per GPa can be many times that, and those tests say nothing of a magnet's slopes."}, "notes": ["The remaining notes are on the crystal's structure and ground state.", "r²SCAN+U can choose the wrong magnetic order, or give one to a crystal that really has none."], "caution": "Some of these results are doubtful; see the notes after them.", "values": {"gap_slope_with_pressure_meV_per_GPa": 5.0, "gap_slope_with_log_volume_eV": -0.27, "least_direct_gap_slope_with_log_volume_eV": 0.01, "log_moment_slope_with_log_volume": 0.1, "hydrostatic_bulk_modulus_GPa": 54.1}, "structure": {"cell": {"a": 6.515, "b": 7.472, "c": 11.429}, "sites": [["Sr", "4c", 0.1216, 0.25, 0], ["Sr", "4d", 0.3651, 0.534, 0.25], ["Cr", "4c", 0.6238, 0.25, 0], ["Cl", "4d", 0.023, 0.8283, 0.25], ["O", "8e", 0.2175, 0.5773, 0.0327], ["O", "8e", 0.4648, 0.2317, 0.6178]], "relaxed_in": "r²SCAN+U (U = 1 eV on Cr)", "starting_structure": "a calculated one from the Materials Project"}, "ground_state": {"method": "r²SCAN+U", "program": "dft", "energy_above_hull_meV_per_atom": 0, "band_gap_eV": 0.6, "magnetic_order": "ferromagnetic", "kind_of_order_is_decided_in_this_method": false}, "notes_on_the_results": {"notes": ["With 2% less and more volume (steps of 0.02 in ln V), and the shape and atoms relaxed, in the same magnetic order, the pressure changes by +1.12 and −1.04 GPa, which is a bulk modulus of 54.1 GPa. Each 1% of volume changes a by 0.38%, b by 0.26% and c by 0.37%.", "The r²SCAN+U gap changes by +6 meV when squeezed and by −5 meV when stretched, so dE/d ln V is −0.27 eV and dE/dP is 5.0 meV per GPa.", "The least direct gap changes by 0 meV when squeezed and by 0 meV when stretched, so its dE/d ln V is 0.01 eV and its dE/dP is −0.1 meV per GPa.", "The integral of the spin density's size, which is 0.15 μB per atom, changes by −0.21% when squeezed and by +0.20% when stretched, so d ln m/d ln V is 0.10. The net moment doesn't change.", "A slope of under 1 eV in the volume is within the method's error, so even its sign is unsure.", "The remaining notes are on the crystal's structure and ground state.", "The magnetic order is undecided, since the lowest states are too close to rank with confidence.", "The gap depends on the order: in r²SCAN+U and on the same k-points, another state, with opposed spins and no net moment, has a gap that is 0.07 eV wider.", "In our tests on oxides of tetravalent or pentavalent Cr, so narrow a gap in r²SCAN with a U was typically a quarter of HSE06's. So it may be several times too narrow, though the only one that we could set against measurement was too wide."]}, "run_times": {"this_property": ["r²SCAN+U relaxation in a fixed cell, 6 runs (32 atoms, 90 k-points, spin-polarised): from 55 s (2 steps) to 1.9 min (5 steps) on 16 vCPUs (AMD EPYC), summing to 7.9 min.", "r²SCAN+U single point with band energies, 3 runs (32 atoms, 90 k-points, bands at 37 k-points, spin-polarised): 49 to 72 s each on 16 vCPUs (AMD EPYC), summing to 3.0 min.", "Together these used 2.9 vCPU-hours."]}}